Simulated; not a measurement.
{"formula": "KAgFeBr5", "space_group": "C2/c", "property": "refractive index and optical absorption", "method": {"name": "r²SCAN+U+rVV10 by independent particles, moved to HSE06's gap, without excitons, local fields, phonons or spin–orbit coupling", "program": "dft", "known_error": "We have no test on magnets, and in our tests on 54 other crystals with direct gaps over 1.2 eV, it missed the refractive index measured below the gap by 3% on average."}, "notes": ["In a magnet one shift for all transitions is crude, and those within an ion's own shell, which colour many such crystals, are missing.", "The onsets share the error of HSE06's gap. In our tests on 44 magnetic insulators of 3d metals, HSE06 missed the measured gap, mostly an edge of absorption, by 0.7 eV on average, and was usually too wide.", "The remaining notes are on the crystal's structure and ground state.", "In our tests on five chlorides and bromides, the gap in r²SCAN with a U was up to 1.5 eV too narrow.", "r²SCAN+U+rVV10 can choose the wrong magnetic order, or give one to a crystal that really has none."], "structure": {"cell": {"a": 9.441, "b": 12.536, "c": 9.173, "beta": 111.28}, "sites": [["K", "4e", 0, 0.3442, 0.25], ["Ag", "4a", 0, 0, 0], ["Fe", "4e", 0, 0.6723, 0.25], ["Br", "4e", 0, 0.0886, 0.25], ["Br", "8f", 0.1304, 0.2197, 0.6301], ["Br", "8f", 0.1694, 0.4353, 0.9497]], "relaxed_in": "r²SCAN+U+rVV10 (U = 2.5 eV on Fe)", "starting_structure": "a calculated one from the Alexandria database"}, "values": {"refractive_index_at_long_wavelengths": 2.03, "electronic_permittivity": 4.12, "refractive_index_at_589_nm": 2.06, "refractive_index_at_589_nm_by_polarisation": {"at 16° from c": 1.94, "nearly perpendicular to the bc plane": 2.04, "at 15° from b": 2.19}, "birefringence_at_long_wavelengths": 0.115, "birefringence_at_589_nm": 0.254, "abbe_number": null, "onset_of_direct_absorption_at_1_per_μm_eV": 1.72, "onset_above_band_gap_eV": 0.01, "onset_of_direct_absorption_at_10_per_μm_eV": 1.77, "direct_absorption_at_589_nm_per_μm": 7.6, "efficiency_of_an_ideal_solar_cell_0.5_μm_thick_by_direct_absorption_percent": 28.4}, "ground_state": {"method": "r²SCAN+U+rVV10", "program": "dft", "energy_above_hull_meV_per_atom": 36, "magnetic_order": "antiferromagnetic"}, "notes_on_the_results": {"notes": ["Every transition is moved up by 0.83 eV, which makes the least direct gap 1.72 eV, as in HSE06. That is also its band gap, to within 0.02 eV.", "The transition across r²SCAN+U+rVV10's least direct gap is weak: its Kane energy 2|p|²/m is 0.14 eV, as a mean over polarisations. That is summed over the 2 transitions within about 0.03 eV of the lowest. No transition at that point up to 3.0 eV higher has a mean Kane energy of 1 eV. But absorption is strong just above that gap, so the transition across the least direct gap doesn't describe the edge.", "The polarisations' onsets lie close together: their spread, from where one reaches 1 per μm to where all do, is 0.04 eV.", "Up to 9 eV, the mean ε₂, smoothed by 0.1 eV, has peaks of 2.6 at 1.9 eV, 1.9 at 3.3 eV and 2.9 at 6.7 eV.", "Light of 589 nm lies above the direct gap, so the index there is the real part of a complex one, which we haven't tested and which can change fast with the wavelength. The mean index doesn't rise from 656 nm to 486, where it is 2.22 and 1.81, so it has no Abbe number.", "Sunlight (AM1.5G) offers 22.2 mA/cm² above the band gap of 1.71 eV, of which a film 500 nm thick on a mirror, with no reflection at its front, absorbs 21.9. With only the radiative loss of a perfect absorber with that gap, a film's efficiency would be 28.4%."]}, "run_times": {"this_property": ["HSE06 single point with band energies (32 atoms, 6 k-points, bands at 8 k-points, spin-polarised): 2.3 min on 32 vCPUs (Intel Xeon).", "r²SCAN+U+rVV10 single point with independent-particle optics (32 atoms, 48 k-points, 12-point k-mesh for the optics, 353 bands, k·p interpolation between the k-points, spin-polarised): 6.4 min on 16 vCPUs (Intel Xeon).", "r²SCAN+U+rVV10 single point with independent-particle optics (32 atoms, 48 k-points, 1 k-point for the optics, 71 empty bands, spin-polarised): 1.9 min on 16 vCPUs (AMD EPYC).", "Together these used 3.5 vCPU-hours."]}}